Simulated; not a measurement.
{"formula": "Zr3Ni2Ru", "space_group": "P4/mmm", "property": "orbital make-up of the electronic states", "method": {"name": "r²SCAN, with Löwdin's projections of the states", "program": "our DFT code", "known_error": "In our tests on 61 crystals, our DFT code and VASP agreed within 0.05 eV on a centre and 1 point on a share nine times in ten, but another choice of orbitals often changes a share by 10 to 60% of itself, and typically moves a centre by 0.1 eV, or by 0.3 for an early metal's d and 0.7 for a metal's p."}, "notes": ["Our DFT code projects the states on free atoms' orbitals, made orthogonal by Löwdin's method, and our own script averages over energy, so counts and shares are approximate.", "A shell's centre is the mean energy of the middle 80% of its filled states, over all its element's atoms, and its marks are the means around their 10% and 90% points. Its count includes its share of the bonds, so a formally empty shell has one too.", "Energies are from the Fermi level, and states are counted down to −12 eV, or −17 for Zr 4d. A shell may have gaps between its marks, so its centre is a mean and needn't be a level. Weight in a distant band can pull a mark far out, and the centre too.", "Densities of states are of both spins, and are converged to about 5%, except beside narrow peaks and in dips. Those at the Fermi level are averaged over about 0.1 eV, so beside a steep edge they take in its tail.", "The rest of the states lies in shells that aren't named, such as most elements' outer s, or in no orbital, as between the atoms. Most metals' empty p shells aren't projected on, so their neighbours' counts and shares take in part of that weight."], "structure": {"cell": {"a": 3.2, "c": 9.772}, "sites": [["Zr", "1a", 0, 0, 0], ["Zr", "2g", 0, 0, 0.3301], ["Ni", "2h", 0.5, 0.5, 0.1748], ["Ru", "1d", 0.5, 0.5, 0.5]], "relaxed_in": "r²SCAN", "starting_structure": "a calculated one from the Alexandria database"}, "values": {"filled_shells": {"Zr 4d": {"electrons_per_atom": 3.1, "centre_eV": -2.63, "lower_mark_eV": -4.4, "upper_mark_eV": -0.4}, "Ni 3d": {"electrons_per_atom": 8.8, "centre_eV": -2.23, "lower_mark_eV": -3.2, "upper_mark_eV": -1.0}, "Ru 4d": {"electrons_per_atom": 7.4, "centre_eV": -2.84, "lower_mark_eV": -4.3, "upper_mark_eV": -1.6}}, "states_at_the_fermi_level_per_eV_per_atom": 0.77, "mean_states_per_eV_per_atom_in_ranges_from_the_fermi_level": {"−1.5 to 0 eV": 0.67, "−0.3 to 0 eV": 0.79, "0 to 0.3 eV": 0.85, "0 to 1.5 eV": 1.0}, "shares_at_the_fermi_level_percent": {"Zr 4d": 52, "Ni 3d": 26, "Ru 4d": 7, "the rest": 15}, "states_at_the_fermi_level_per_eV_per_atom_of_its_element": {"Zr 4d": 0.8, "Ni 3d": 0.6, "Ru 4d": 0.33}}, "ground_state": {"method": "r²SCAN", "program": "our DFT code", "energy_above_hull_meV_per_atom": 102, "magnetic_order": "none"}, "notes_on_the_results": {"notes": ["Within 1.5 eV of the Fermi level the density of states, per eV and atom and averaged over about 0.1 eV, is highest (1.29) at +1.35 eV. Within 1.5 eV of the Fermi level it is lowest (0.51) at −1.15 eV."]}, "run_times": {"this_property": ["Our DFT code, r²SCAN single point with density of states (6 atoms, 484 k-points, 2,800-point k-mesh for the density of states): 74 s on 4 vCPUs (Intel Xeon)."]}}